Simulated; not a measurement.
{"title": "Selective deposition: MoO₂Cl₂ [dichlorodioxomolybdenum] on a layer of the inhibitor hexyne [3-hexyne] on wurtzite CoO(0001) with 5.7 bridging OH per nm² (a model of cobalt's native oxide)", "layer": {"each_molecule_binds_by": "hexyne + H* → C₆H₁₁*", "molecules_in_the_full_cell": 4, "molecules_per_nm2": 2.8, "note": "The layer is taken as given here, whether or not it would form and last at a process's temperature."}, "notation": "A star marks what is bound to the surface, and an inhibitor's group is written as its formula in square brackets.", "series": [{"series": "Selective deposition: MoO₂Cl₂ [dichlorodioxomolybdenum] on a layer of hexyne [3-hexyne] on each surface", "what_changes": "the surface"}, {"series": "Selective deposition: each precursor on a layer of hexyne [3-hexyne] on wurtzite CoO(0001) with 5.7 bridging OH per nm² (a model of cobalt's native oxide)", "what_changes": "the precursor"}, {"series": "Selective deposition: MoO₂Cl₂ [dichlorodioxomolybdenum] on a layer of each inhibitor on wurtzite CoO(0001) with 5.7 bridging OH per nm² (a model of cobalt's native oxide)", "what_changes": "the inhibitor"}], "method": {"slab": "The slab was cut from the bulk crystal, with 3 bilayers, an OH across each pair of top Co, and H on half of its back's O, so that every Co is Co(II) with four bonds. The whole slab was relaxed, and its lowest bilayer then held. An anneal with a learned potential moved half of the OH to other pairs, which r²SCAN+rVV10 found lower. Its moments are opposed, in the lowest collinear order that a search found, and its lattice is kept hexagonal. Learned potentials proposed the layer's packing. For this record DFT relaxed all but the 40 held atoms of the slab's 184 (Co₄₈C₂₄H₅₆O₅₆), in a periodic cell of 12.74 by 12.74 Å at 120° (1.40 nm²) that is 30 Å high. Those atoms and that height are the full layer's.", "dft": "Plane-wave PAW DFT, with a cutoff of 540 eV (around which the plane waves fade out), the Γ point alone, Gaussian smearing of 0.01 eV and a dipole correction. Each gas is one molecule in a box, at the same cutoff. Structures were converged on r²SCAN+rVV10's own forces, to 0.05 eV/Å, or at worst 0.1, unless a doubt says otherwise, by our optimiser, in which a learned potential only chooses the next point. Each energy is then a single point with a search for lower electronic states, magnetic ones included. That search keeps the slab's magnetic order. The values in HSE06-D3(BJ), optB88-vdW and rev-vdW-DF2 are such single points on r²SCAN+rVV10's structures, and not those methods' own minima or saddles.", "search": "The structures were proposed by the potential PET-MAD (PET-MAD-S 1.6, learned from r²SCAN without spin), with D3(BJ) added. For binding, the whole precursor was dropped on the layer from up to 30 starts, and the lowest were briefly annealed with the layer. A reaction's own start counts as bound too, unless the potential's way in to it has a hump that would hinder it. A lower start behind such a hump is noted, or listed as a reaction if it binds by over 1.8 eV. Each search's energies count from the lowest, in DFT, of a few forms of the layer alone, among them any lower one that it had itself made. These reactions were searched, unless a note says otherwise: the sort that is fastest on the clean face and up to two others, at the roomiest places that the layer leaves, and the likeliest of a few sorts of attack on the inhibitor. For each, the precursor was lowered into the layer from up to 30 starts, held with its bonds half made, and annealed. The lowest structures were climbed to saddles, or scanned along those bonds. Where the top was low, the precursor was also drawn back out by stages, to look for a higher point on its way in. DFT then converged the best path's top and its products, but didn't follow the path between them. A saddle has a negative curvature in DFT along the reacting bonds, and may have soft unstable motions besides. Where none was reached, the top is a structure that springs held, without the springs' energy, which can lie above or below the true saddle. Where the way in has a top too, the values are for the one whose free energy at 500 K is estimated to be higher, and each rate takes whichever is higher by its own method and temperature. One search or more was repeated with springs that keep the face's reacting atoms or the attacked inhibitor in place, as its first path had strayed. That can also bar a real path, such as one that pulls an atom out of the face. A second learned potential also annealed some of the best structures, and its structure is used where DFT found that clearly lower. A lower pose or path, or another reaction altogether, may exist.", "warnings": "The optimiser's points go through the program's interface for dynamics, which can warn of a trajectory's energy whenever the search jumps to an unrelated structure. A real change of electronic state at a given structure shows against its single point, and is then listed as a doubt.", "states": "All of these are r²SCAN+rVV10's, unless a key names another method. An atom's number is its place in the cell, and a bonded neighbour is any atom within about 1.3 times the sum of the covalent radii, which at a saddle can be a mere contact. Energies count from the surface before the step, with any arriving gas far away. Atoms' moments are Hirshfeld's. A slab's gap and edges are those of the whole thin slab at its k-points, surface states and underside included, so they aren't the material's own. The dipole is the whole cell's, and is positive where its positive end is on top. The room above a site is the mean distance to the inhibitors' nearest heavy atom from points 1.5, 3 and 4.5 Å above it, each counted up to 6 Å. Positions are those of the precursor and the atoms that hold it, with the vacuum along +z.", "rates": "Rates are by transition-state theory, from each named method's energies on r²SCAN+rVV10's structures, with a value for each temperature. The spread is the range of the methods' logarithms. rev-vdW-DF2 and optB88-vdW are close kin, so their agreement shows little. Gases are ideal, with their translation, rigid rotation, symmetry number and spin. Calculated vibrations are r²SCAN+rVV10's harmonic ones, of the whole molecule and of the surface's light atoms that it engages. A small imaginary one counts as real, and any under 50 cm⁻¹ is raised to that. Vibrations from the clean face are r²SCAN+rVV10's harmonic ones for the same sort of state without the inhibitor, so they leave out any entropy that crowding takes. Estimated vibrations come from a rule of ours, which turns a gas's rigid motions into soft vibrations and is fitted to calculated ones, so their prefactors are only typical ones. On 919 calculated states, most of them outside that fit, it misses the free energy's thermal part by 12% on average (about 13-fold in a rate at 280 °C), and by far more with bulky ligands, so it's shifted to match a like calculated state where there is one. Every site is taken to cover 0.2 nm², to match the calculated one, to ignore its neighbours and to trap each molecule that strikes it while it's empty. Desorption follows from that by detailed balance. “At once” marks a constant over kT/h, about 10¹³ s⁻¹, where this theory fails and no spread is given. A reaction's rate is how fast an unreacted site is converted for good, if that were its only reaction. A product can fall back until its by-product leaves, or until a further step uses it up, which is assumed to take a second. Only the time that a site spends unreacted is counted, unless a reaction's note says otherwise, so a rate can exceed that step's. The rate includes the wait for a molecule, so it can't exceed the collisions, and methods that all reach that limit may still differ on the barrier. Tunnelling, other conformers and a weakly bound molecule's free gliding are left out, so the spread isn't the whole error. These are single steps on an ideal face, and not rates of growth."}, "known_errors": ["A second check judged r²SCAN+rVV10's mean errors by pass marks that we fixed beforehand. Its measurements are mostly of small molecules, and its desorptions mostly of weakly bound ones, near 200 K. The 55 free-energy barriers to desorption from metals were 22% off, mostly too high, which passes, but is no better than guessing one value for all (rev-vdW-DF2 was 30% off, mostly too low, and misses). Without Au and Ag r²SCAN+rVV10's error is 32%, which would miss. The 31 on bare oxides and graphite were 18% off, which passes (rev-vdW-DF2 was 29% off, and misses). The 20 prefactors of desorption were 1.5 decades off, mostly too high, which only just passes, but is no better than guessing one value for all. The 16 free-energy barriers to a first reaction on metals were 26% off, mostly too low, which misses (rev-vdW-DF2 was 26% off, mostly too low, and misses). The 14 free-energy barriers to a layer's decomposition on metals were 51% off, mostly too high, which misses, and is no better than guessing one value for all (rev-vdW-DF2 was 50% off, and misses). The worst was four times too high, in a perfect layer that left its fragments no free site, and 3 more layers gave no value. The 10 chances that a precursor reacts at a collision were 4.2 decades off, too high in 8, which misses, and is no better than guessing one value for all (rev-vdW-DF2 was 4.0 decades off, too high in 8, and misses). About half of those references are our estimates from the dose that saturates a face, whereas the calculation is for its best site. The 12 chances that H₂ or CH₄ reacts at a collision with a metal were 1.6 decades off, too high in 12, which passes (rev-vdW-DF2 was 1.0 decades off, too high in 10, and passes). The 43 full layers' densities were 27% off, which misses. On metals the outcome was right for 42 of 43 molecules that react on heating, and 18 of 27 that leave whole, which misses. Another 5 of its slowest cases hadn't ended. No rate was checked for a precursor of Mo, Ru or Hf, on a native oxide, or for any precursor on a layer.", "The layer is one packing in a small periodic cell, on an ideal slab, and a missing molecule repeats in every cell. A real layer has a range of gaps, and boundaries and dirt, and can spread aside to make room. A co-reactant can also change it, as by hydrolysing a silane's remaining ligands. So these numbers don't say whether a real film grows. No barrier in a layer has been checked against a measurement.", "Forty cases on layers were searched again, from another seed and with twice the effort. In r²SCAN+rVV10, 76 bound states moved by 0.06 eV on average (5% of the binding), and three were lower by 0.2 to 0.9 eV. 126 reactions' tops moved by 0.15 eV (13% of their mean distance from the gas's level): 12 were lower by 0.2 to 1.3 eV, and 14 higher by 0.2 to 1.0. Both searches share their potentials and their rules for sites, and can miss the same path.", "Outside the rates, energies are electronic ones, extrapolated to no smearing, with no zero-point, thermal or entropy terms and no spin–orbit coupling. They hold for this slab and coverage, and the slab's size wasn't varied for this case.", "These are calculated steps on ideal slabs, and no forecast of whether or where a film grows, even where the methods agree. A rule that we built on such steps called 22 of 50 published cases of selective deposition rightly (44%), where always saying “no selectivity” gets 25.", "On the cobalt oxide, rev-vdW-DF2 and optB88-vdW nearly close the slab's gap (to 0.1 and 0.2 eV, against 0.9 in r²SCAN+rVV10 and 2.6 in HSE06-D3(BJ)), so their values there deserve less trust. For two layers' loss by heat they put the products 0.4 to 1.1 eV (18 to 36%) below r²SCAN+rVV10's, where HSE06-D3(BJ) put them 0.3 eV above."], "doubts": ["A real native oxide is disordered, has the metal beneath it, and is closer to Co(OH)₂ and rock-salt CoO, whose Co has six bonds. Wurtzite stands in for those because a rock-salt slab had several orbital states within about 0.1 eV, between which repeated runs differed. No Hubbard U is applied to Co."], "on_the_full_layer": {"the_layer_alone": {"room_above_the_roomiest_site_Å": 2.6, "moments_muB": {"cell": 0.0, "Co88": 2.59, "Co85": -2.58, "Co87": -2.55, "Co86": 2.53}, "gap_eV": {"r²SCAN+rVV10": 0.93, "HSE06-D3(BJ)": 2.63}, "band_edges_from_the_vacuum_eV": {"r²SCAN+rVV10": {"highest_filled": -3.86, "lowest_empty": -2.93}, "HSE06-D3(BJ)": {"highest_filled": -4.94, "lowest_empty": -2.31}}, "dipole_e_Å": -0.47}, "binding": {"value": {"quantity": "adsorption energy of the whole precursor, which is negative where it binds", "eV": {"r²SCAN+rVV10": -0.49, "HSE06-D3(BJ)": -0.4, "optB88-vdW": -0.65, "rev-vdW-DF2": -0.48}, "agreement": "The slab's 4 methods with dispersion agree on the sign, and span 0.25 eV, or 51% of r²SCAN+rVV10's value."}, "held_by": "no bond or hydrogen bond, going by distances", "shortest_distances_Å": {"its Mo to an inhibitor's H": 3.16}, "height_of_its_Mo_above_the_undisturbed_layer's_highest_heavy_atom_Å": 1.4, "bader_charge_of_the_bound_molecule_e": -0.22}, "reactions": [{"sort": "scission of its Mo–Cl bond", "equation": "MoO₂Cl₂ → MoO₂Cl* + Cl*"}, {"sort": "exchange of its Cl with the face's O–H", "equation": "O–H* + MoO₂Cl₂ → O–MoO₂Cl* + HCl"}, {"sort": "an attack across the C–O bond that anchors the inhibitor", "equation": "O–[C₆H₁₁]* + MoO₂Cl₂ → O–MoOCl₂(O[C₆H₁₁])*", "outcome": "DFT converged a saddle. On the way in between the inhibitors, the potential found no hump that lay above both its own top of the reaction and a level 1.1 eV under the gas.", "doubts": ["Some of these results are doubtful; see the notes after them."], "values": [{"quantity": "energy of the saddle, from the layer and the gas apart", "eV": {"r²SCAN+rVV10": 0.31, "HSE06-D3(BJ)": 0.95, "optB88-vdW": 0.46, "rev-vdW-DF2": 0.65}, "agreement": "The slab's 4 methods with dispersion agree on the sign, and span 0.64 eV, or 206% of r²SCAN+rVV10's value."}, {"quantity": "barrier, from the bound precursor to the saddle", "eV": {"r²SCAN+rVV10": 0.8, "HSE06-D3(BJ)": 1.36, "optB88-vdW": 1.11, "rev-vdW-DF2": 1.13}, "agreement": "The slab's 4 methods with dispersion span 0.56 eV, or 70% of r²SCAN+rVV10's value."}, {"quantity": "reaction energy with all the products on the surface, from the layer and the gas apart", "eV": {"r²SCAN+rVV10": -0.46, "HSE06-D3(BJ)": -0.32, "optB88-vdW": -0.37, "rev-vdW-DF2": -0.12}, "agreement": "The slab's 4 methods with dispersion agree on the sign, and span 0.34 eV, or 74% of r²SCAN+rVV10's value."}], "states": [{"state": "the reaction's top", "energy_eV": 0.31, "lengths_Å": {"C172–O186": 1.35, "Mo185–O107": 1.92, "C172–O107": 1.93}, "height_of_its_Mo_above_the_undisturbed_layer's_highest_heavy_atom_Å": -1.5, "other_changes_among_the_surface's_own_bonds": "Co92–O116 and Co96–O114 formed, and Co92–C137 parted", "bonded_neighbours_Å": {"O107": "Mo185 1.92, Co87 1.95", "O186": "C172 1.35, Mo185 1.96"}, "bader_charges_e": {"O107": -1.08, "C172": 0.74, "Mo185": 2.33, "O186": -1.14}, "moments_muB": {"cell": 0.0, "Co96": -2.61, "Co95": 2.6, "Co85": -2.6, "Co94": -2.6}, "gap_eV": {"r²SCAN+rVV10": 0.05, "HSE06-D3(BJ)": 0.88}, "dipole_e_Å": -1.07}, {"state": "the products on the surface", "energy_eV": -0.46, "lengths_Å": {"C172–O186": 1.29, "Mo185–O107": 1.77, "C172–O107": 3.3}, "height_of_its_Mo_above_the_undisturbed_layer's_highest_heavy_atom_Å": -1.4, "other_changes_among_the_surface's_own_bonds": "Co92–O116, Co95–O113 and Co96–O114 formed, and Co92–C137 parted", "bonded_neighbours_Å": {"O107": "Mo185 1.77, Co87 1.90", "C172": "O186 1.29, C171 1.40, C173 1.50", "O186": "C172 1.29, Mo185 2.05"}, "bader_charges_e": {"O107": -1.0, "C172": 0.71, "Mo185": 2.5, "O186": -1.21}, "moments_muB": {"cell": 0.0, "Co96": -2.61, "Co87": -2.6, "Co88": 2.6, "Co85": -2.59}, "gap_eV": {"r²SCAN+rVV10": 0.08, "HSE06-D3(BJ)": 0.91}, "dipole_e_Å": -0.88}], "notes_on_the_results": {"doubts": ["Its saddle wasn't followed down to the reactants and the products.", "In r²SCAN+rVV10 the precursor's Mo has a moment of 0.8 in the reaction's top, against 0.0 in the gas, and the cell's gap has closed. So it has probably traded an electron with the face, which semilocal functionals make too easy."]}}], "rates": {"celsius": [250, 400, 550], "gas_pressure_Pa": 10, "log10_collisions_with_a_site_per_second": [4.2, 4.2, 4.1], "the_whole_molecule": {"vibrations": "estimated", "entropy_of_adsorption_J_per_mol_K_at_400_C_and_1_bar": -163, "desorption": {"log10_rate_constant_per_second": {"r²SCAN+rVV10": ["at once", "at once", "at once"], "rev-vdW-DF2": ["at once", "at once", "at once"], "optB88-vdW": [11.5, 12.7, "at once"], "HSE06-D3(BJ)": ["at once", "at once", "at once"]}}, "log10_share_of_sites_taken_if_it_did_not_react": {"r²SCAN+rVV10": [-8.8, -9.7, -10.2], "rev-vdW-DF2": [-8.9, -9.7, -10.2], "optB88-vdW": [-7.3, -8.5, -9.2], "HSE06-D3(BJ)": [-9.7, -10.3, -10.7], "spread": [2.4, 1.8, 1.5]}}, "reactions": [{"equation": "MoO₂Cl₂ → MoO₂Cl* + Cl*"}, {"equation": "O–H* + MoO₂Cl₂ → O–MoO₂Cl* + HCl"}, {"equation": "O–[C₆H₁₁]* + MoO₂Cl₂ → O–MoOCl₂(O[C₆H₁₁])*, where the inhibitor's group is in square brackets", "vibrations": "calculated and estimated", "over_its_transition_state_from_the_bound_molecule": {"log10_prefactor_per_second_at_400_C": 11.5, "log10_rate_constant_per_second": {"r²SCAN+rVV10": [4.0, 5.6, 6.7], "rev-vdW-DF2": [0.8, 3.1, 4.7], "optB88-vdW": [1.0, 3.3, 4.8], "HSE06-D3(BJ)": [-1.4, 1.5, 3.3], "spread": [5.4, 4.1, 3.4]}}, "log10_rate_per_site_per_second_if_it_were_the_only_reaction": {"r²SCAN+rVV10": [-9.5, -10.3, -10.8], "rev-vdW-DF2": [-12.8, -12.9, -12.9], "optB88-vdW": [-10.4, -11.0, -11.3], "HSE06-D3(BJ)": [-11.3, -11.3, -11.6], "spread": [3.3, 2.6, 2.1]}}]}}, "run_times": ["annealing of the layer with the learned potential PET-MAD and D3(BJ), 2 runs (168 to 184 atoms): 1,027 to 1,670 s each on 16 vCPUs (AMD EPYC).", "search for the precursor's poses on the layer with the learned potential PET-MAD and D3(BJ), 2 runs (173 to 189 atoms): 799 to 1,239 s each on 16 vCPUs (AMD EPYC, Intel Xeon).", "search for the precursor's reaction in the layer with the learned potential PET-MAD and D3(BJ), 9 runs (173 to 189 atoms): 3,039 to 5,627 s each on 16 vCPUs (AMD EPYC, Intel Xeon).", "r²SCAN+rVV10 relaxation of a molecule in the DFT code, with the learned potential PET-MAD choosing the steps, 2 runs (2 to 5 atoms): 15 to 22 s each on 8 vCPUs (AMD EPYC).", "r²SCAN+rVV10 single point of a molecule in the DFT code, with a search for lower electronic states, 2 runs (2 to 5 atoms): 16 to 33 s each on 8 vCPUs (AMD EPYC).", "r²SCAN+rVV10 relaxation, with the learned potential PET-MAD, given Zn for Co, choosing the steps, 25 runs (168 to 189 atoms): 387 to 8,236 s each on 16 vCPUs (AMD EPYC, Intel Xeon).", "anneals by molecular dynamics, and relaxations with a learned potential, and not DFT, 11 runs (173 to 189 atoms): 128 to 165 s each on one shared H100.", "r²SCAN+rVV10 single point, with a search for lower electronic states, 21 runs (168 to 189 atoms): 253 to 3,205 s each on 16 vCPUs (AMD EPYC, Intel Xeon).", "r²SCAN+rVV10 search for a saddle in the DFT code, with the learned potential PET-MAD, given Zn for Co, choosing the steps, 10 runs (173 to 189 atoms): 804 to 4,669 s each on 16 vCPUs (AMD EPYC, Intel Xeon).", "r²SCAN+rVV10 held relaxation, with the learned potential PET-MAD, given Zn for Co, choosing the steps, 2 runs (173 to 189 atoms): 1,682 to 2,543 s each on 16 vCPUs (AMD EPYC, Intel Xeon).", "rev-vdW-DF2 single point, with a search for lower electronic states, 3 runs (168 to 184 atoms): 180 to 644 s each on 16 vCPUs (AMD EPYC, Intel Xeon).", "optB88-vdW single point, with a search for lower electronic states, 3 runs (168 to 184 atoms): 313 to 722 s each on 16 vCPUs (Intel Xeon).", "HSE06-D3(BJ) single point, with a search for lower electronic states, 3 runs (168 to 184 atoms): 2,057 to 4,462 s each on 16 vCPUs (AMD EPYC, Intel Xeon).", "rev-vdW-DF2 single point of a molecule in the DFT code, with a search for lower electronic states, 2 runs (2 to 5 atoms): 15 to 16 s each on 8 vCPUs (AMD EPYC).", "optB88-vdW single point of a molecule in the DFT code, with a search for lower electronic states, 2 runs (2 to 5 atoms): 11 to 15 s each on 8 vCPUs (AMD EPYC).", "HSE06-D3(BJ) single point of a molecule in the DFT code, with a search for lower electronic states, 2 runs (2 to 5 atoms): 14 to 23 s each on 8 vCPUs (AMD EPYC).", "rev-vdW-DF2 single points on 8 structures in the DFT code, with a search for lower electronic states (189 atoms): 3,865 s on 16 vCPUs (Intel Xeon).", "optB88-vdW single points on 8 structures in the DFT code, with a search for lower electronic states (189 atoms): 3,635 s on 16 vCPUs (Intel Xeon).", "HSE06-D3(BJ) single points on 8 structures in the DFT code, with a search for lower electronic states (189 atoms): 38,900 s on 16 vCPUs (Intel Xeon).", "r²SCAN+rVV10 force constants by finite differences in the DFT code, 4 runs (184 to 189 atoms): 1,386 to 5,990 s each on 16 vCPUs (Intel Xeon).", "r²SCAN+rVV10 force constants by finite differences in the DFT code (5 atoms): 143 s on 8 vCPUs (AMD EPYC).", "rev-vdW-DF2 single points on 11 structures in the DFT code, with a search for lower electronic states (173 atoms): 7,352 s on 16 vCPUs (Intel Xeon).", "optB88-vdW single points on 11 structures in the DFT code, with a search for lower electronic states (173 atoms): 3,350 s on 16 vCPUs (Intel Xeon).", "HSE06-D3(BJ) single points on 11 structures in the DFT code, with a search for lower electronic states (173 atoms): 24,503 s on 16 vCPUs (Intel Xeon)."]}